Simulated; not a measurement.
{"property": "capture of carriers at a defect's level", "host": "monoclinic HfO₂", "formula": "HfO2", "space_group": "P2_1/c", "defect": "an interstitial W", "symbol": "W_i", "level": "(+4/+3)", "series": ["Capture at the levels of W_i in monoclinic HfO₂", "Capture at the (+4/+3) level of W_i in monoclinic HfO₂, alone and with a neighbouring defect", "Capture at the (+4/+3) level of interstitials in monoclinic HfO₂", "Capture at the (+4/+3) level of interstitial W, in several hosts"], "method": "Every value is calculated by DFT, and not measured, in our plane-wave PAW DFT code. Each is under its method's name: the screened hybrid HSE06; DD-r²SCAN, which is r²SCAN with a share of 1/ε∞ = 0.22 of unscreened exact exchange; the middle-range hybrid HISS; or plain r²SCAN, whose gap is too narrow. The cell has 144 sites, on r²SCAN's lattice, with one mean-value k-point and smooth cutoffs centred on 510 eV (HSE06 and HISS) and 540 eV (DD-r²SCAN and r²SCAN). Each charge's start came from a search of many sites, shapes and spins in r²SCAN and HSE06. HSE06 relaxed those starts. To find two states that a downhill path joins, one charge's structure is then given the other charge and relaxed. Each method relaxed both states at those spins, and followed each along the line through the minima, with closed shells kept unpolarised. Lower electronic states were searched for at both minima's structures, and not at the other points. The points take a looser SCF tolerance than the default, which moved a test's energy by under 0.2 meV. Where the carrier leaves its orbital on the defect, the difference of the two curves is extended as a straight line. Levels have Kumagai and Oba's correction (Phys. Rev. B 89, 195205), and count from that method's own band edges. The ions beyond the cell are added, as a second vibration that a point charge displaces, to the relaxation energies, Huang–Rhys factors, light, barriers and cross-sections. Cross-sections follow Alkauskas, Yan and Van de Walle (Phys. Rev. B 90, 075202), on each method's anharmonic curves. All take HSE06's electron–phonon coupling with the bands within 26 meV of the edge, uncorrected for the cell's charge, and a point charge's Sommerfeld factor at HSE06's harmonic mean mass. That analysis is by our own code. There is no spin–orbit coupling, dispersion term, vibrational entropy or narrowing of the gap by vibrations.", "lab_check": {"result": "This kind missed most of the marks that were set before it was compared with measurements. Only its levels passed. The figures are HSE06's, mostly for Si, Ge and GaN, and no gate oxide or silicon nitride was checked.", "levels": "Passed in HSE06 and DD-r²SCAN, and missed in the other two. 55 of 57 were found, and missed by 0.13 eV on average (10% of the gap), and by up to 0.67. DD-r²SCAN's missed by 0.13, HISS's by 0.18 and r²SCAN's by 0.28. Differences within a host missed by 0.14 eV, which is 90% of their mean size, though those over 0.2 eV had the right sign in 93% of pairs. The only three in oxides (Ga₂O₃ and ZnO) were all about 0.4 eV too shallow (34 to 71% of their depth). HSE06's gaps of GaN and AlN are 8% too narrow, and the other hybrids' 5 to 16% too wide. Oxides' gaps may be further off.", "relaxation_energies": "Missed. 20 were too large by 0.17 eV on average (53% of the measured mean), as an offset and not a factor, and the other hybrids' were larger still. In GaN about 0.07 eV of that comes from how the measured ones are defined. Changes within a host were good to 28%, and those over 0.1 eV had the right sign in 96% of pairs. Ten phonon energies were 37% too low, largely as they leave out the ions beyond the cell.", "light": "Missed. All 16 energies were too low, by 0.45 eV on average (17%; DD-r²SCAN's missed by 12% and HISS's by 11%) and by up to 1.3 in ZnO, though changes over 0.2 eV within a host all had the right sign. Ten widths in GaN were within 11% on average, but their order was unreliable.", "cross_sections": "Missed badly. 30 of 44 got a value. The 16 that release under three times their relaxation energy were off by a median factor of 10, and by up to 10⁵. The other 14 were off by a median factor of about 6,000, and by up to 10¹⁰ or more, nearly all too low, as were all 7 at attractive centres.", "barriers": "Missed. The cross-sections' own had a value for only 11, which missed by 0.02 eV on average, or as much as their size. Of the 16 classical barriers on the curves, 8 were under 0.1 eV, and the rest were 0.12 to 2.3 eV. So a high barrier or a small cross-section here doesn't show that the real capture is slow."}, "known_error": "A random sample, of 69 levels of 25 defects, was repeated in HSE06 in a cell about twice as large, at one k-point. In gaps over 2 eV the levels moved by 0.3% of the gap on average, the relaxation energies by 1.5% of their mean and the barriers by 5% of theirs. In narrower gaps those were 1.3%, 7% and 27%, the last mostly in a few cases. Cross-sections typically moved under twofold, but at worst by over 10⁵ (in Ge). By the later, fuller set of those repeats, about one in nine distances between the minima, and one in seven Huang–Rhys factors, moved by 10% or more. Searching 26 crossings in all coordinates changed their barriers by about 20% of their mean, and lowered 5 by over 0.1 eV. In a small cell, VASP's HSE06 repeated 172 sums of the two relaxation energies to 0.3% of their mean in the wider gaps, and to 0.5% in the narrower. In one more it ended in another electronic state, and was 55% higher. A barrier that rests on an extended curve is rough. Searching 47 defects again, with three times the random moves, found a state that was over 0.1 eV lower at 5 of their 154 stable charges (3%), all in oxides.", "definitions": "Q is the mass-weighted distance along the straight line from the higher charge's minimum (x = 0) to the lower's (x = 1). A charge's relaxation energy is its energy at the other's structure above its own minimum. Its phonon energy is from the cell's curvature along Q about that minimum, and its Huang–Rhys factor counts the phonons in its relaxation. A barrier on the curves is the least classical energy at which the two states meet, with the carrier at its band's edge. Tunnelling or a crossing off the line can make a real activation energy far lower, and a repulsive centre's field adds to it. Marcus's is (released − λ)²/4λ, for the mean relaxation energy λ, where the two are within twofold. A capture is inverted if it releases more than the final charge's relaxation energy. Light's energies are vertical ones, between the level and that band's edge. They're given where they lie in the gap and both charges keep the carrier on the defect, and don't show that it glows. A width is at half height, for a Gaussian. It takes one vibration along the line for all those in the cell, and so is narrower than they would give wherever soft and stiff ones both take part. A cross-section is for direct capture by many phonons alone, into one final structure, and is the coefficient over √(3kT/m), with the density-of-states mass. It leaves out capture through excited or hydrogen-like states, other vibrations, Auger capture and light, so a real one can be far larger. The carrier is taken to be in its band, though many oxides trap holes by themselves. A host's atom between the sites, with an empty site beside it, has sometimes just swung aside by about 1 Å, with its bonds whole. A small v is a vacancy.", "notes_with_values_in_HSE06_unless_they_name_another_method": ["In this host HSE06 traps a hole with no defect, about 0.11 eV from its band's edge. So a defect binds one only by as much as its level is deeper than that.", "Some of these results are doubtful; see the notes after them."], "band_gap_eV": {"HSE06": 5.72, "DD-r²SCAN": 6.58, "HISS": 6.58, "r²SCAN": 4.59}, "level_above_valence_band_eV": {"HSE06": 2.37, "DD-r²SCAN": 2.74, "HISS": 2.89, "r²SCAN": 1.63}, "distance_between_the_minima_u½Å": {"HSE06": 2.39, "DD-r²SCAN": 2.39, "HISS": 2.32, "r²SCAN": 2.43}, "longest_move_of_an_atom_Å": {"HSE06": 0.14, "DD-r²SCAN": 0.14, "HISS": 0.13, "r²SCAN": 0.14}, "part_of_each_relaxation_energy_from_ions_beyond_the_cell_eV": 0.28, "states": [{"charge": 4, "net_spin_μB": 0, "structure_in_HSE06": "One W lies between the sites, with 7 O at 1.95 to 2.28 Å and 1 Hf at 2.51 Å. Of the host's other atoms, these have drawn apart: Hf–O from 2.25 to 2.98 Å.", "relaxation_energy_eV": {"HSE06": 0.99, "DD-r²SCAN": 1.02, "HISS": 1.05, "r²SCAN": 0.93}, "phonon_energy_meV": {"HSE06": 33, "DD-r²SCAN": 34, "HISS": 35, "r²SCAN": 31}, "Huang_Rhys_factor": {"HSE06": 25.0, "DD-r²SCAN": 25.0, "HISS": 25.0, "r²SCAN": 24.0}}, {"charge": 3, "net_spin_μB": 1, "structure_in_HSE06": "One W lies between the sites, with 7 O at 2.03 to 2.29 Å and 1 Hf at 2.52 Å. Of the host's other atoms, these have drawn apart: Hf–O from 2.25 to 2.96 Å.", "relaxation_energy_eV": {"HSE06": 0.98, "DD-r²SCAN": 1.01, "HISS": 1.03, "r²SCAN": 0.93}, "phonon_energy_meV": {"HSE06": 32, "DD-r²SCAN": 32, "HISS": 34, "r²SCAN": 30}, "Huang_Rhys_factor": {"HSE06": 25.0, "DD-r²SCAN": 26.0, "HISS": 26.0, "r²SCAN": 25.0}}], "electron_capture": {"reaction": "W_i(+4) + e⁻ → W_i(+3)", "centre": "attractive", "energy_released_eV": {"HSE06": 3.35, "DD-r²SCAN": 3.84, "HISS": 3.68, "r²SCAN": 2.96}, "barrier_rests_on_an_extended_curve_in": "r²SCAN", "Marcus's_barrier_eV": {"HSE06": 1.43, "DD-r²SCAN": 1.95, "HISS": 1.67, "r²SCAN": 1.1}, "emitted_light_eV": {"HSE06": 2.37, "DD-r²SCAN": 2.82, "HISS": 2.65, "r²SCAN": 2.03}, "its_width_at_0_K_eV": {"HSE06": 0.5, "DD-r²SCAN": 0.51, "HISS": 0.52, "r²SCAN": 0.48}, "absorbed_light_that_frees_the_carrier_eV": {"HSE06": 4.33, "DD-r²SCAN": 4.86, "HISS": 4.74, "r²SCAN": 3.89}, "doubts_on_the_cross_section": "In HSE06 the capture releases over three times its relaxation energy, where one vibration gives far too little, and other routes usually take over. An attractive centre often captures much faster through its hydrogen-like states.", "direct_multiphonon_cross_section_at_300_K_cm²": {"HSE06": "under 1e-24", "DD-r²SCAN": "under 1e-24", "HISS": "under 1e-24", "r²SCAN": 6.2e-24}, "in_HSE06": {"coupling_eV_per_u½Å": 0.011, "coupling_taken_at": "W_i(+3)", "Sommerfeld_factor_at_300_K": 42.0}}, "hole_capture": {"reaction": "W_i(+3) + h⁺ → W_i(+4)", "centre": "repulsive", "energy_released_eV": {"HSE06": 2.37, "DD-r²SCAN": 2.74, "HISS": 2.89, "r²SCAN": 1.63}, "Marcus's_barrier_eV": {"HSE06": 0.49, "DD-r²SCAN": 0.73, "HISS": 0.82, "r²SCAN": 0.13}, "emitted_light_eV": {"HSE06": 1.39, "DD-r²SCAN": 1.72, "HISS": 1.84, "r²SCAN": 0.7}, "its_width_at_0_K_eV": {"HSE06": 0.5, "DD-r²SCAN": 0.51, "HISS": 0.52, "r²SCAN": 0.48}, "absorbed_light_that_frees_the_carrier_eV": {"HSE06": 3.35, "DD-r²SCAN": 3.76, "HISS": 3.93, "r²SCAN": 2.56}, "doubts_on_the_cross_section": "A point charge overstates the repulsion of so heavy or weakly screened a carrier.", "direct_multiphonon_cross_section_at_300_K_cm²": {"HSE06": "under 1e-24", "DD-r²SCAN": "under 1e-24", "HISS": "under 1e-24", "r²SCAN": "under 1e-24"}, "in_HSE06": {"coupling_eV_per_u½Å": 0.004, "coupling_taken_at": "W_i(+4)", "Sommerfeld_factor_at_300_K": 6.2e-08}}, "agreement_between_methods": {"the_level_lies": {"in the gap's lower half": "HSE06, DD-r²SCAN, HISS and r²SCAN"}, "the_lower_barrier_on_the_curves_is": {"the hole's": "HSE06, DD-r²SCAN, HISS and r²SCAN"}, "the_electron's_capture_is": {"inverted": "HSE06, DD-r²SCAN, HISS and r²SCAN"}, "the_hole's_capture_is": {"inverted": "HSE06, DD-r²SCAN, HISS and r²SCAN"}, "range_of_λ_among_the_hybrids_as_percent_of_its_mean": 6}, "atoms_in_HSE06": {"orbital_that_takes_the_carrier": "By Löwdin's projections at x = 0.5 and one k-point, which can make like atoms differ, it has 58% on W1 (mostly d) and 9% on Hf3 (mostly d), and 1% on the half of the atoms that is furthest from the defect.", "bonds_and_near_distances_that_change_most_Å_from_+4_to_+3": ["O1–W1 1.947 → 2.047", "Hf2–O1 2.255 → 2.167", "O2–W1 1.971 → 2.054", "O3–Hf3 2.219 → 2.152", "O5–W1 2.067 → 2.131", "O3–W1 1.975 → 2.031"], "columns": "atom | place at x = 0, in Å from the defect's middle | move to x = 1, in Å | moments at x = 0 and 1, in μB | Bader charges likewise", "nearest_atoms": ["W1 | 0.00 0.00 0.00 | -0.03 -0.02 0.06 | 0.00 0.61 | 2.38 2.00", "O1 | -1.23 1.43 0.47 | -0.02 0.11 0.08 | 0.00 0.04 | -1.30 -1.33", "O2 | 1.50 1.16 -0.54 | 0.01 0.03 -0.02 | 0.00 0.03 | -1.33 -1.36", "O3 | -0.77 -1.13 1.42 | -0.04 -0.07 0.09 | 0.00 0.03 | -1.31 -1.33", "O5 | -0.71 0.59 -1.85 | 0.00 0.02 -0.01 | 0.00 0.02 | -1.31 -1.33", "O6 | 0.89 0.86 1.76 | -0.01 0.00 0.03 | 0.00 0.01 | -1.36 -1.38", "O7 | 1.88 -1.28 -0.22 | -0.01 -0.01 0.01 | 0.00 0.01 | -1.38 -1.38", "Hf1 | 1.14 -0.45 -2.19 | -0.01 0.01 0.04 | 0.00 0.01 | 2.54 2.54", "Hf2 | 0.54 2.79 0.79 | -0.02 -0.02 -0.02 | 0.00 0.01 | 2.73 2.73", "Hf3 | -2.69 -0.01 1.34 | 0.09 -0.01 -0.04 | 0.00 0.10 | 2.74 2.70"]}, "curves_in_HSE06": {"columns": "x | Q in u½Å | the cell's energy in eV above its own minimum, of W_i(+4) | of W_i(+3). Brackets mark a point that the curve leaves out, as one charge's electrons are changing their state there or before it, and a dash one that wasn't obtained.", "points": ["-1.82 | -4.35 | 2.606 | (5.347)", "-1.34 | -3.22 | 1.406 | 3.817", "-0.89 | -2.13 | 0.606 | 2.489", "-0.44 | -1.05 | 0.145 | 1.440", "0.00 | 0.00 | 0.000 | 0.693", "0.25 | 0.60 | 0.046 | 0.388", "0.50 | 1.20 | 0.181 | 0.172", "0.75 | 1.79 | 0.401 | 0.043", "1.00 | 2.39 | 0.703 | 0.000", "1.45 | 3.47 | 1.437 | 0.139", "1.94 | 4.64 | 2.480 | 0.600", "2.43 | 5.82 | 3.799 | 1.403", "2.94 | 7.04 | (5.460) | 2.605"]}, "host_crystal": {"primitive_cell_Å": ["5.1136 0.0000 -0.0068", "0.0000 5.1816 0.0000", "-0.8647 0.0000 5.2237"], "supercell_matrix": [[-1, 2, -1], [1, 2, 1], [2, -1, -1]], "nearest_image_Å": 12.4, "means_over_directions_in_r²SCAN": {"optical_permittivity": 4.55, "static_permittivity": 17.6, "mean_longitudinal_optical_phonon_meV": 83}, "masses_of_one_band_and_valley_in_HSE06": {"electron": {"density_of_states": 1.6, "harmonic_mean": 1.3}, "hole": {"density_of_states": 3.1, "harmonic_mean": 2.7}}}, "notes_on_the_results": {"notes_with_values_in_HSE06_unless_they_name_another_method": ["In the search for starts W_i(+4) had another spin within 0.1 eV, so its spin is undecided.", "At the other charge's structure W_i(+4) has a lower electronic state than the one whose values are given: by 0.09 eV in HSE06 (net spin 2 μB), 0.23 eV in DD-r²SCAN (net spin 2 μB), 0.17 eV in HISS (net spin 2 μB) and 0.13 eV in r²SCAN (net spin 2 μB).", "In HSE06, DD-r²SCAN and HISS the charge correction of W_i(+4) is large or fits poorly, so the level is less sure."]}, "run_times": ["HSE06 relaxation and search for lower electronic states in our DFT code, 3 runs (145 atoms): 31 to 46 s each on one H100.", "HSE06 in our DFT code: both charges' relaxations, the points of both curves, and the searches for lower electronic states (145 atoms): 291 s on one H100.", "HSE06 relaxation of the perfect supercell, and band edges in the primitive cell, in our DFT code (144 atoms): 19 s on one H200.", "HSE06 electron–phonon couplings with the band edges in our DFT code (145 atoms): 175 s on one H100.", "DD-r²SCAN in our DFT code: both charges' relaxations, the points of both curves, and the searches for lower electronic states (145 atoms): 440 s on one H100.", "DD-r²SCAN relaxation of the perfect supercell, and band edges in the primitive cell, in our DFT code (144 atoms): 17 s on one H200.", "HISS in our DFT code: both charges' relaxations, the points of both curves, and the searches for lower electronic states (145 atoms): 370 s on one H100.", "HISS relaxation of the perfect supercell, and band edges in the primitive cell, in our DFT code (144 atoms): 49 s on one H200.", "r²SCAN in our DFT code: both charges' relaxations, the points of both curves, and the searches for lower electronic states (145 atoms): 2,730 s on 32 vCPUs (Intel Xeon).", "r²SCAN relaxation of the perfect supercell, and band edges in the primitive cell, in our DFT code (144 atoms): 20 s on 32 vCPUs (AMD EPYC)."]}